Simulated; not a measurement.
{"fragment": "H", "formula": "H", "covered_by": "Si*, 18 in the cell, or 11.7 a nm²", "face": "NbSi₂(10-12)", "about": "Part of a network of reactions for the thermal atomic layer deposition of NbSi2 on itself. The slab was cut from the crystal at rev-vdW-DF2's lattice (a = 4.810, c = 6.607 Å), and is 7.6 Å thick, with its lowest 52% of atoms held and Si outermost. In rev-vdW-DF2 it had the lowest surface energy, by only 1 to 3%, of 24 endings of 6 low-index faces that aren't polar, each in its smallest cell, at chemical potentials midway between those of the film's equilibria with its two neighbouring solids. In rev-vdW-DF2's tests of this slab with Cl, CO and an adatom, a finer k-mesh than the energies' moved an energy of adsorption by up to 0.006 eV (0.5%), a wider cell (where the site was the same) by 0.01 eV (1.0%), and more held layers by 0.03 eV (2.5%), where the percentages are of those energies' mean size.", "method": "Plane-wave PAW DFT in our DFT code. rev-vdW-DF2 made the structures and vibrations, from starts that learned potentials proposed, and r²SCAN+rVV10, optB88-vdW and RPBE are single points on those structures. optB88-vdW is close kin to rev-vdW-DF2, so their agreement shows little. RPBE has no dispersion, so it binds large fragments too weakly, to the slab and to each other. A star marks what is adsorbed. Energies are electronic, with no zero-point energy unless they say so. PET-MAD ran with D3 dispersion. The slab is Nb27Si60, with its lowest 45 atoms held, in a cell of 1.53 nm² by 25 Å, with a dipole correction. Its k-mesh is 2×2 shifted for structures and 3×3 shifted for energies, which are extrapolated from a Gaussian smearing of 0.2 eV. Each energy had a search for lower electronic states. rev-vdW-DF2's also tested for a magnet, and the other methods have spin only where it found one. In a bond or a structure the slab's atoms are marked (s) and the layer's (l), and z is from the slab's highest atom under the layer alone. Atoms count as bonded within 1.22 times the sum of their covalent radii plus 0.1 Å, and hollows of different stacking aren't told apart. Wavenumbers are with the slab held still, so by the reduced mass the stretch of a bond to one of its atoms is too low, by up to about half where that atom is much the lighter. The layer is held still too, so the stretch of a heavy atom's bond to one of its light atoms can be several times too low. The layer serves as the surface. Its atoms stay near their places in the lowest arrangement found in which all touch the slab, and none of the slab's moves by over about 1.8 Å. Each energy is taken against that layer alone. Whatever the equation names is added to the whole layer. Whether such a layer would form, or last at a process's temperature, isn't tested here.", "the_layer_alone_in_rev-vdW-DF2": {"copies_by_their_bonds": {"Si to 1 Nb and 1 Si": 6, "Si to 1 Nb and 2 Si": 3, "Si to 1 Si": 2, "Si to 2 Nb and 2 Si": 1, "Si to 1 Nb and 3 Si": 1, "Si to 3 Si": 1, "Si to 2 Nb and 1 Si": 1, "Si to 2 Nb and 3 Si": 1, "Si to 1 Nb and 4 Si": 1, "Si to 2 Si": 1}, "contacts_of_bonding_length_between_copies": {"Si–Si": 20}, "it_rebuilds_the_face": "It moves atoms of the slab by up to about 0.9 Å."}, "known_errors": ["Against 9 binding energies of H, O and small molecules on Ru, Rh and Ir, derived from measurements, the mean absolute error was 0.33 eV (29% of the mean size) in rev-vdW-DF2, 0.49 (43%) in r²SCAN+rVV10, 0.33 (29%) in optB88-vdW and 0.29 (25%) in RPBE. In rev-vdW-DF2, all of them were too strong. RPBE's error is mostly that of NH₃ and two alkanes, which it binds too weakly or not at all. In rev-vdW-DF2, 7 differences between them of over 0.2 eV (0.61 on average) were 25% off, and 100% had the right sign. So rev-vdW-DF2 missed our pass mark (0.2 eV and 25%, with differences under 50% off and 85% right in sign). Trends between faces are barely tested. No measured case had a halogen, a precursor or a large ligand, or was on Mo or a compound.", "That check is of clean faces. Among spectators only two values were checked, water's binding among O on Ru and CO's barrier to burning among O on Rh (with 0.44 of a layer, against the measured 0.5), and the mean absolute error was 0.18 eV (20% of the mean size) in rev-vdW-DF2, 0.33 (37%) in r²SCAN+rVV10, 0.18 (21%) in optB88-vdW and 0.27 (30%) in RPBE. These are too few for a pass.", "A lower arrangement may exist. A fragment that is no step's reactant has seldom had such a start.", "Of 161 random states and tops on covered faces, a search twice as long from another seed found one lower by over 0.1 eV for 29 (18%), by 1.12 eV at most, and only a higher one for 25. It found one for 1 of the 2 that had none.", "In 14 random cases with no spin in the narrower cells, VASP's r²SCAN+rVV10 gave the saddles' heights over their two ends within 0.008 eV of this program's on average (1.0% of their mean size), and 0.04 eV at worst."], "search": "The learned potential PET-MAD relaxed 32 starts. Another learned potential relaxed the lowest again, with more starts. DFT relaxed 4 of the proposed structures.", "reaction": "0.5 H2(g) → H*", "its_energy_eV": {"covered": {"rev-vdW-DF2": -0.54, "r²SCAN+rVV10": -0.73, "optB88-vdW": -0.54, "RPBE": -0.43, "range": "0.30 eV, 54% of their mean size (0.19 eV without RPBE)", "signs": "agree"}, "clean": {"rev-vdW-DF2": -0.45, "r²SCAN+rVV10": -0.54, "optB88-vdW": -0.42, "RPBE": -0.32}}, "rise_from_the_clean_face_eV": {"rev-vdW-DF2": -0.09, "r²SCAN+rVV10": -0.18, "optB88-vdW": -0.11, "RPBE": -0.12, "range": "0.09 eV, 72% of their mean size (0.09 eV without RPBE)", "signs": "agree"}, "in_rev-vdW-DF2": {"bonded": "H to 1 Si", "bonded_on_the_clean_face": "H to 1 Nb and 1 Si", "bonds_to_the_slab_Å": {"H1–Si(l)": [1.5]}, "bader_charge_e": -0.62, "work_function_eV": {"the_layer_alone": 4.7, "with_it": 4.61}, "wavenumbers_cm-1": "506 573 2027", "structure_Å": "H1 0.00 0.00 1.72; Si(l) 0.42 0.25 0.30"}, "run_times": ["a search for a fragment's layers with the learned potential PET-MAD (120 atoms): 4,608 s on 16 vCPUs (AMD EPYC).", "anneals by molecular dynamics, and relaxations with a learned potential, and not DFT (105 atoms): 110 s on one shared H100.", "relaxations with a learned potential, and not DFT, 2 runs (105 to 106 atoms): 2 to 6 s each on one shared H100.", "rev-vdW-DF2 relaxation of a slab in our DFT code, 9 runs (105 to 106 atoms): 64 to 228 s each on 16 vCPUs (AMD EPYC, Intel Xeon).", "rev-vdW-DF2 single point on a slab in our DFT code, with a search for lower electronic states, 3 runs (105 to 106 atoms): 30 to 243 s each on 16 vCPUs (AMD EPYC).", "a search for a fragment's poses with the learned potential PET-MAD (106 atoms): 158 s on 16 vCPUs (Intel Xeon).", "r²SCAN+rVV10 single point on a slab in our DFT code, with a search for lower electronic states, 2 runs (105 to 106 atoms): 124 to 215 s each on 16 vCPUs (AMD EPYC, Intel Xeon).", "optB88-vdW single point on a slab in our DFT code, with a search for lower electronic states, 2 runs (105 to 106 atoms): 47 to 62 s each on 16 vCPUs (AMD EPYC).", "RPBE single point on a slab in our DFT code, with a search for lower electronic states, 2 runs (105 to 106 atoms): 38 to 45 s each on 16 vCPUs (AMD EPYC).", "rev-vdW-DF2 force constants of an adsorbate by finite differences in our DFT code (106 atoms): 125 s on 16 vCPUs (AMD EPYC)."]}